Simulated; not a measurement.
{"formula": "Ca2Pd4BiSb3", "space_group": "P-4m2", "property": "Mössbauer parameters", "of": {"nucleus": "121Sb"}, "method": {"name": "r²SCAN", "program": "dft", "known_error": "In our tests its isomer shifts missed 16 measured ones by 0.5 mm/s on average, and its quadrupole couplings missed 83 measured ones of various elements, three of them Sb's, by 10% in the median."}, "notes": ["The parameters are for atoms at rest. Velocities are for the γ ray of 37.13 keV. The coupling is eQVzz, for the ground level's tabulated quadrupole moment Q of −543 mb (Stone, IAEA, INDC(NDS)-0833, 2021). A site's number counts its element's sites in the structure's order.", "The isomer shift is against InSb, from the density at the nucleus by a straight line that is fitted to the measured shifts of 16 sites. In our tests that line put InSb itself at +0.47 mm/s, and not at zero. How well it ranks similar crystals hasn't been tested.", "Spin–orbit coupling is left out, which can move the gradients at and beside Bi and Sb. In our tests it moved some heavy elements' by next to nothing, and Bi's in Bi₂Se₃ by over half."], "caution": "Some of these results are doubtful; see the notes after them.", "structure": {"cell": {"a": 4.585, "c": 11.007}, "sites": [["Ca", "2g", 0, 0.5, 0.2282], ["Pd", "1a", 0, 0, 0], ["Pd", "1b", 0.5, 0.5, 0], ["Pd", "2g", 0, 0.5, 0.6394], ["Bi", "1c", 0.5, 0.5, 0.5], ["Sb", "1d", 0, 0, 0.5], ["Sb", "2g", 0, 0.5, 0.8732]], "relaxed_in": "r²SCAN", "starting_structure": "a calculated one from the Alexandria database"}, "values": {"sites": {"Sb1": {"isomer_shift_mm_per_s": -0.61, "quadrupole_coupling_mm_per_s": 4.18, "Vzz_1e21_V_per_m2": -9.54, "asymmetry": 0, "Vzz_axis": "along c"}, "Sb2": {"isomer_shift_mm_per_s": 1.66, "quadrupole_coupling_mm_per_s": -0.41, "Vzz_1e21_V_per_m2": 0.93, "asymmetry": 0.64, "Vzz_axis": "at right angles to c"}}, "mean_isomer_shift_mm_per_s": 0.91}, "ground_state": {"method": "r²SCAN", "program": "dft", "energy_above_hull_meV_per_atom": 44, "magnetic_order": "none"}, "notes_on_the_results": {"notes": ["At Sb2, a coarser mesh of k-points changes the quadrupole coupling by 0.04 mm/s.", "By Löwdin's projections, Sb1's valence shell holds 1.68 s and 3.51 p electrons, of which the p orbital along the axis of Vzz holds 1.30 electrons, and the two across it 1.10 each on average; Sb2's valence shell holds 1.56 s and 3.70 p electrons, of which the p orbital along the axis of Vzz holds 1.25 electrons, and the two across it 1.23 each on average. These counts move charge from anions to cations, so they compare only between sites with like neighbours, and to about 0.03 electron. In our tests such counts followed large changes of a gradient, but not always those of about 10%. In a few test crystals an s electron was worth about −19 mm/s of shift, and a p electron +1."]}, "run_times": {"this_property": ["r²SCAN single point with electric field gradients (10 atoms, 1,620 k-points): 31 s on 16 vCPUs (AMD EPYC).", "r²SCAN single point with electric field gradients (10 atoms, 784 k-points): 73 s on 4 vCPUs (AMD EPYC).", "r²SCAN single point (10 atoms, 384 k-points): 59 s on 4 vCPUs (AMD EPYC).", "Together these used 17 vCPU-minutes."]}}